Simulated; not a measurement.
{"material": "amorphous Ta₂O₅ on 3C-SiC", "family": "amorphous insulators on silicon, germanium and other cubic channels", "design": {"channel": "3C-SiC", "host": "Ta", "guest": null, "share": 0.4, "nitrogen": 0}, "what": "one periodic stack of amorphous Ta₂O₅ and 3C-SiC(001), with two interfaces", "formula": "Ta22C60O75Si70", "method": "A stack is periodic, with two abrupt interfaces on 3C-SiC(001), and has no native oxide, interlayer, hydrogen or fixed charge. Both of the channel's faces end in Si. The insulator has just enough extra anions to take the electrons of the faces' cut bonds. The insulator was melted and quenched between the faces by the learned potential PET-MAD, with every mass set to 25 u, under restraints that keep the channel whole, its back bonds free of anions, the anions apart and the film unpolarised. Then r²SCAN relaxed it for up to about eight steps at one k-point, with the channel's inner planes held, and lined up the two sides by the potentials at their atoms. The insulator's edges are medians over 6 cells of the glass alone, which PET-MAD quenched and r²SCAN relaxed. They are from PBE0 with 1/ε∞ of exact exchange, in one snapshot of PET-MAD's zero-point and 300 K vibrations. The channel's edges are HSE06's at r²SCAN's lattice, with the valence edge raised as spin–orbit coupling raises r²SCAN's. The code is our DFT code, but for the channel's lattice and spin–orbit shift and the glass's ε∞, which are VASP's.", "check_against_measurements": {"summary": "This method failed its check, against internal photoemission from one group on 12 channels and photoemission from seven groups on silicon. Between channels, a change in the insulator's conduction edge over the channel's valence edge was 0.68 eV off (root mean square), where 0.5 was allowed and predicting no change gives 0.70. A change of insulator was 0.69 eV off for electrons, against 0.64, and 0.87 for holes, against 0.92. Without silica, both were about twice as far off as predicting no change. Against internal photoemission, the conduction edges of insulators other than silica lay 0.5 eV too low on silicon, on average, and 0.5 eV too high on germanium. Barriers for holes were 0.7 eV too high on average, and Al₂O₃'s and HfO₂'s on silicon 0.9 to 2.3 eV too high. Nine of the alloy channels weren't compared, SiGe among them. The channel's gap, which the barrier for electrons subtracts, is unchecked, as are the density, the permittivity and the bonds.", "properties": {}}, "caveats": ["The potential feels no long-range field, and it sets where the ions near the interface end up, and so the interface's dipole. Melting eight pairs again in r²SCAN moved their mean barriers by up to 0.7 eV, and the standard errors leave that out.", "A stack has a gap if r²SCAN gives it over 0.3 eV at its one k-point. The others are averaged in, and the mean is unsound if they are the majority.", "By our own rule, a cell is partly crystallised if its cations' strongest Bragg peak is over half a perfect crystal's. Glassy ones have 0.15 to 0.4 of it, and some lie between.", "The hybrid's gaps of these glasses can miss those of real films by about 2 eV either way. Silica's is 9.9 eV against a measured 8.9 (Afanas'ev and Stesmans, 2000)."], "this_stack": {"electron_barrier_ev": 1.34, "hole_barrier_ev": 2.117, "r2scan_gap_at_one_k_point_ev": 2.531}, "mean_of_all_stacks": {"electron_barrier_ev": 1.154, "hole_barrier_ev": 2.304, "percent_with_a_gap": 100.0}, "partly_crystallised": false, "strongest_bragg_peak_of_the_cations": 0.33, "mean_atom_of_the_channel_faces": {"bonds_to_insulator_anions": 2.05, "bonds_to_insulator_cations": 0.0, "bonds_along_the_face": 0.0, "share_with_under_four_bonds": 0.0}, "largest_force_left_ev_angstrom": 0.29, "quench_ps": 13.8, "structure_from_learned_potential": {"lattice_angstrom": [[8.708, 4.354, 0.0], [-4.354, 8.708, 0.0], [0.0, 0.0, 30.492]], "sites_fractional": [["Si", 0.0295, 0.0238, 0.4339], ["Si", 0.3168, 0.1046, 0.4243], ["Si", 0.2002, 0.4012, 0.4273], ["Si", 0.497, 0.4998, 0.4271], ["Si", 0.3796, 0.7941, 0.4251], ["Si", 0.6633, 0.8879, 0.4303], ["Si", 0.6042, 0.2003, 0.4264], ["Si", 0.9033, 0.3004, 0.4279], ["Si", 0.7943, 0.5999, 0.4279], ["Si", 0.0905, 0.6996, 0.4279], ["C", 0.2534, 0.253, 0.3916], ["C", 0.349, 0.9494, 0.3903], ["C", 0.444, 0.647, 0.3917], ["C", 0.5518, 0.3502, 0.3925], ["C", 0.6485, 0.0457, 0.3935], ["C", 0.7413, 0.7506, 0.3941], ["C", 0.8481, 0.4495, 0.3934], ["C", 0.9552, 0.1514, 0.3935], ["C", 0.0445, 0.8584, 0.3966], ["C", 0.1461, 0.5509, 0.3927], ["Si", 0.102, 0.2011, 0.3565], ["Si", 0.1958, 0.9014, 0.357], ["Si", 0.2961, 0.5983, 0.3564], ["Si", 0.4019, 0.3015, 0.3563], ["Si", 0.5, 0.9989, 0.3559], ["Si", 0.596, 0.6987, 0.3567], ["Si", 0.7005, 0.4001, 0.3568], ["Si", 0.8023, 0.0969, 0.3582], ["Si", 0.8956, 0.8043, 0.3591], ["Si", 0.998, 0.4997, 0.357], ["C", 0.15, 0.05, 0.3213], ["C", 0.45, 0.15, 0.3213], ["C", 0.35, 0.45, 0.3213], ["C", 0.65, 0.55, 0.3213], ["C", 0.55, 0.85, 0.3213], ["C", 0.85, 0.95, 0.3213], ["C", 0.75, 0.25, 0.3213], ["C", 0.05, 0.35, 0.3213], ["C", 0.95, 0.65, 0.3213], ["C", 0.25, 0.75, 0.3213], ["Si", 0.0, 0.0, 0.2856], ["Si", 0.3, 0.1, 0.2856], ["Si", 0.2, 0.4, 0.2856], ["Si", 0.5, 0.5, 0.2856], ["Si", 0.4, 0.8, 0.2856], ["Si", 0.7, 0.9, 0.2856], ["Si", 0.6, 0.2, 0.2856], ["Si", 0.9, 0.3, 0.2856], ["Si", 0.8, 0.6, 0.2856], ["Si", 0.1, 0.7, 0.2856], ["C", 0.25, 0.25, 0.2499], ["C", 0.35, 0.95, 0.2499], ["C", 0.45, 0.65, 0.2499], ["C", 0.55, 0.35, 0.2499], ["C", 0.65, 0.05, 0.2499], ["C", 0.75, 0.75, 0.2499], ["C", 0.85, 0.45, 0.2499], ["C", 0.95, 0.15, 0.2499], ["C", 0.05, 0.85, 0.2499], ["C", 0.15, 0.55, 0.2499], ["Si", 0.1, 0.2, 0.2142], ["Si", 0.2, 0.9, 0.2142], ["Si", 0.3, 0.6, 0.2142], ["Si", 0.4, 0.3, 0.2142], ["Si", 0.5, 1.0, 0.2142], ["Si", 0.6, 0.7, 0.2142], ["Si", 0.7, 0.4, 0.2142], ["Si", 0.8, 0.1, 0.2142], ["Si", 0.9, 0.8, 0.2142], ["Si", 1.0, 0.5, 0.2142], ["C", 0.15, 0.05, 0.1785], ["C", 0.45, 0.15, 0.1785], ["C", 0.35, 0.45, 0.1785], ["C", 0.65, 0.55, 0.1785], ["C", 0.55, 0.85, 0.1785], ["C", 0.85, 0.95, 0.1785], ["C", 0.75, 0.25, 0.1785], ["C", 0.05, 0.35, 0.1785], ["C", 0.95, 0.65, 0.1785], ["C", 0.25, 0.75, 0.1785], ["Si", 0.0, 0.0, 0.1428], ["Si", 0.3, 0.1, 0.1428], ["Si", 0.2, 0.4, 0.1428], ["Si", 0.5, 0.5, 0.1428], ["Si", 0.4, 0.8, 0.1428], ["Si", 0.7, 0.9, 0.1428], ["Si", 0.6, 0.2, 0.1428], ["Si", 0.9, 0.3, 0.1428], ["Si", 0.8, 0.6, 0.1428], ["Si", 0.1, 0.7, 0.1428], ["C", 0.25, 0.25, 0.1071], ["C", 0.35, 0.95, 0.1071], ["C", 0.45, 0.65, 0.1071], ["C", 0.55, 0.35, 0.1071], ["C", 0.65, 0.05, 0.1071], ["C", 0.75, 0.75, 0.1071], ["C", 0.85, 0.45, 0.1071], ["C", 0.95, 0.15, 0.1071], ["C", 0.05, 0.85, 0.1071], ["C", 0.15, 0.55, 0.1071], ["Si", 0.1012, 0.2005, 0.0733], ["Si", 0.2028, 0.8995, 0.0698], ["Si", 0.3007, 0.6039, 0.071], ["Si", 0.3992, 0.298, 0.0721], ["Si", 0.4969, 0.996, 0.0697], ["Si", 0.6047, 0.6977, 0.0697], ["Si", 0.7027, 0.4001, 0.0721], ["Si", 0.799, 0.0976, 0.0717], ["Si", 0.8959, 0.7986, 0.0702], ["Si", 0.998, 0.5027, 0.0722], ["C", 0.1502, 0.0546, 0.0371], ["C", 0.4423, 0.1471, 0.0335], ["C", 0.3554, 0.4512, 0.038], ["C", 0.6594, 0.5445, 0.0353], ["C", 0.5506, 0.8467, 0.0326], ["C", 0.8441, 0.95, 0.0338], ["C", 0.7515, 0.249, 0.0371], ["C", 0.053, 0.3511, 0.0387], ["C", 0.9451, 0.6474, 0.0356], ["C", 0.25, 0.7505, 0.0308], ["Si", 0.0013, 0.0018, 0.0031], ["Si", 0.2805, 0.1208, 0.9971], ["Si", 0.2025, 0.4107, 0.0058], ["Si", 0.5114, 0.4864, 0.0025], ["Si", 0.4115, 0.7756, 0.9944], ["Si", 0.6889, 0.9224, 0.995], ["Si", 0.5976, 0.2058, 0.0026], ["Si", 0.9086, 0.2874, 0.0041], ["Si", 0.8147, 0.5733, 0.9913], ["Si", 0.081, 0.706, 0.9972], ["Ta", 0.6245, 0.9801, 0.7778], ["O", 0.3489, 0.4495, 0.4517], ["O", 0.0706, 0.2978, 0.5902], ["O", 0.4578, 0.1531, 0.4515], ["O", 0.8443, 0.4359, 0.6239], ["O", 0.2128, 0.551, 0.5579], ["O", 0.5185, 0.1597, 0.6162], ["O", 0.1838, 0.0456, 0.7673], ["O", 0.9497, 0.6565, 0.9545], ["O", 0.7022, 0.5831, 0.9515], ["Ta", 0.5925, 0.709, 0.9169], ["O", 0.7389, 0.2108, 0.6526], ["Ta", 0.7235, 0.5053, 0.8528], ["O", 0.7524, 0.2439, 0.4537], ["O", 0.5715, 0.4983, 0.8864], ["O", 0.3798, 0.4316, 0.6374], ["O", 0.193, 0.0514, 0.6746], ["O", 0.4409, 0.8411, 0.9467], ["O", 0.7344, 0.0548, 0.8201], ["Ta", 0.6221, 0.0631, 0.6637], ["O", 0.2109, 0.7775, 0.7869], ["O", 0.9538, 0.061, 0.48], ["O", 0.8787, 0.4191, 0.9729], ["O", 0.9918, 0.2623, 0.6791], ["O", 0.4536, 0.6162, 0.9731], ["Ta", 0.4424, 0.1239, 0.5641], ["Ta", 0.2848, 0.7494, 0.8458], ["O", 0.3274, 0.1852, 0.8771], ["Ta", 0.7982, 0.0486, 0.5187], ["O", 0.9153, 0.5307, 0.8715], ["Ta", 0.8976, 0.24, 0.6131], ["O", 0.1806, 0.3097, 0.7304], ["O", 0.3396, 0.281, 0.5565], ["O", 0.7452, 0.9164, 0.4742], ["O", 0.33, 0.9769, 0.5844], ["O", 0.6449, 0.6116, 0.6923], ["O", 0.8335, 0.7042, 0.5871], ["O", 0.1147, 0.2014, 0.8353], ["O", 0.3653, 0.2768, 0.7907], ["Ta", 0.9096, 0.1564, 0.8309], ["O", 0.3137, 0.558, 0.8163], ["O", 0.6578, 0.8012, 0.7599], ["Ta", 0.7603, 0.6299, 0.7449], ["O", 0.9181, 0.7149, 0.7685], ["Ta", 0.9145, 0.8635, 0.6191], ["O", 0.6457, 0.0736, 0.9746], ["O", 0.4493, 0.965, 0.669], ["O", 0.2465, 0.2776, 0.9764], ["O", 0.1484, 0.5525, 0.742], ["O", 0.2383, 0.7473, 0.4521], ["O", 0.1859, 0.0566, 0.4533], ["O", 0.5937, 0.079, 0.5289], ["O", 0.1673, 0.6655, 0.8882], ["O", 0.3335, 0.7275, 0.6607], ["O", 0.946, 0.1872, 0.7688], ["O", 0.4268, 0.5089, 0.7254], ["O", 0.8772, 0.7268, 0.6676], ["O", 0.46, 0.7482, 0.8669], ["O", 0.575, 0.6092, 0.6158], ["O", 0.9618, 0.1488, 0.9771], ["O", 0.9428, 0.6496, 0.4523], ["O", 0.239, 0.0507, 0.9497], ["Ta", 0.0544, 0.4454, 0.6995], ["O", 0.8009, 0.3139, 0.8443], ["O", 0.685, 0.5311, 0.7913], ["O", 0.7097, 0.8361, 0.9504], ["O", 0.2464, 0.9395, 0.8529], ["Ta", 0.2934, 0.1155, 0.8191], ["O", 0.1245, 0.501, 0.6472], ["O", 0.9711, 0.9521, 0.819], ["Ta", 0.0699, 0.1313, 0.7208], ["O", 0.8742, 0.4931, 0.7179], ["O", 0.052, 0.3508, 0.4521], ["Ta", 0.2263, 0.4151, 0.5939], ["Ta", 0.3014, 0.4497, 0.7668], ["O", 0.6452, 0.5489, 0.4523], ["O", 0.6426, 0.0817, 0.727], ["O", 0.9743, 0.1074, 0.891], ["Ta", 0.1526, 0.1725, 0.9055], ["O", 0.0537, 0.8653, 0.9776], ["O", 0.1052, 0.8318, 0.6229], ["O", 0.7214, 0.9229, 0.6411], ["O", 0.4498, 0.9993, 0.7985], ["Ta", 0.2775, 0.9149, 0.642], ["Ta", 0.0446, 0.8639, 0.7731], ["Ta", 0.7651, 0.6031, 0.6331], ["O", 0.9505, 0.0566, 0.6263], ["Ta", 0.0447, 0.5426, 0.9136], ["O", 0.5497, 0.3442, 0.9761], ["Ta", 0.4544, 0.582, 0.6649], ["O", 0.7197, 0.7018, 0.8693], ["O", 0.1075, 0.3596, 0.9113], ["O", 0.9829, 0.9523, 0.7203], ["O", 0.8665, 0.9315, 0.5583], ["O", 0.5147, 0.8407, 0.4526], ["O", 0.1582, 0.5469, 0.9757], ["O", 0.8216, 0.2072, 0.5571]]}, "structure_after_r2scan": {"lattice_angstrom": [[8.708, 4.354, 0.0], [-4.354, 8.708, 0.0], [0.0, 0.0, 30.492]], "sites_fractional": [["Si", 0.034, 0.021, 0.4324], ["Si", 0.3195, 0.1049, 0.4243], ["Si", 0.2021, 0.4009, 0.427], ["Si", 0.4986, 0.4998, 0.4271], ["Si", 0.3822, 0.7946, 0.4252], ["Si", 0.6671, 0.8873, 0.4314], ["Si", 0.6067, 0.2003, 0.4267], ["Si", 0.9054, 0.3006, 0.4275], ["Si", 0.7959, 0.5996, 0.4278], ["Si", 0.0927, 0.6995, 0.4276], ["C", 0.2551, 0.2529, 0.3916], ["C", 0.3511, 0.9496, 0.3904], ["C", 0.4453, 0.6472, 0.3918], ["C", 0.5529, 0.3498, 0.3927], ["C", 0.6509, 0.0451, 0.3942], ["C", 0.7432, 0.751, 0.3944], ["C", 0.8494, 0.4496, 0.3933], ["C", 0.9568, 0.1507, 0.3935], ["C", 0.0467, 0.8578, 0.3961], ["C", 0.1475, 0.5506, 0.3926], ["Si", 0.1032, 0.2012, 0.3566], ["Si", 0.1978, 0.9016, 0.357], ["Si", 0.2973, 0.5985, 0.3565], ["Si", 0.4029, 0.3017, 0.3564], ["Si", 0.5018, 0.9987, 0.3563], ["Si", 0.5972, 0.6993, 0.357], ["Si", 0.7011, 0.4002, 0.3569], ["Si", 0.8031, 0.097, 0.3583], ["Si", 0.8966, 0.804, 0.359], ["Si", 0.999, 0.4998, 0.3571], ["C", 0.15, 0.05, 0.3213], ["C", 0.45, 0.15, 0.3213], ["C", 0.35, 0.45, 0.3213], ["C", 0.65, 0.55, 0.3213], ["C", 0.55, 0.85, 0.3213], ["C", 0.85, 0.95, 0.3213], ["C", 0.75, 0.25, 0.3213], ["C", 0.05, 0.35, 0.3213], ["C", 0.95, 0.65, 0.3213], ["C", 0.25, 0.75, 0.3213], ["Si", 0.0, 0.0, 0.2856], ["Si", 0.3, 0.1, 0.2856], ["Si", 0.2, 0.4, 0.2856], ["Si", 0.5, 0.5, 0.2856], ["Si", 0.4, 0.8, 0.2856], ["Si", 0.7, 0.9, 0.2856], ["Si", 0.6, 0.2, 0.2856], ["Si", 0.9, 0.3, 0.2856], ["Si", 0.8, 0.6, 0.2856], ["Si", 0.1, 0.7, 0.2856], ["C", 0.25, 0.25, 0.2499], ["C", 0.35, 0.95, 0.2499], ["C", 0.45, 0.65, 0.2499], ["C", 0.55, 0.35, 0.2499], ["C", 0.65, 0.05, 0.2499], ["C", 0.75, 0.75, 0.2499], ["C", 0.85, 0.45, 0.2499], ["C", 0.95, 0.15, 0.2499], ["C", 0.05, 0.85, 0.2499], ["C", 0.15, 0.55, 0.2499], ["Si", 0.1, 0.2, 0.2142], ["Si", 0.2, 0.9, 0.2142], ["Si", 0.3, 0.6, 0.2142], ["Si", 0.4, 0.3, 0.2142], ["Si", 0.5, 1.0, 0.2142], ["Si", 0.6, 0.7, 0.2142], ["Si", 0.7, 0.4, 0.2142], ["Si", 0.8, 0.1, 0.2142], ["Si", 0.9, 0.8, 0.2142], ["Si", 1.0, 0.5, 0.2142], ["C", 0.15, 0.05, 0.1785], ["C", 0.45, 0.15, 0.1785], ["C", 0.35, 0.45, 0.1785], ["C", 0.65, 0.55, 0.1785], ["C", 0.55, 0.85, 0.1785], ["C", 0.85, 0.95, 0.1785], ["C", 0.75, 0.25, 0.1785], ["C", 0.05, 0.35, 0.1785], ["C", 0.95, 0.65, 0.1785], ["C", 0.25, 0.75, 0.1785], ["Si", 0.0, 0.0, 0.1428], ["Si", 0.3, 0.1, 0.1428], ["Si", 0.2, 0.4, 0.1428], ["Si", 0.5, 0.5, 0.1428], ["Si", 0.4, 0.8, 0.1428], ["Si", 0.7, 0.9, 0.1428], ["Si", 0.6, 0.2, 0.1428], ["Si", 0.9, 0.3, 0.1428], ["Si", 0.8, 0.6, 0.1428], ["Si", 0.1, 0.7, 0.1428], ["C", 0.25, 0.25, 0.1071], ["C", 0.35, 0.95, 0.1071], ["C", 0.45, 0.65, 0.1071], ["C", 0.55, 0.35, 0.1071], ["C", 0.65, 0.05, 0.1071], ["C", 0.75, 0.75, 0.1071], ["C", 0.85, 0.45, 0.1071], ["C", 0.95, 0.15, 0.1071], ["C", 0.05, 0.85, 0.1071], ["C", 0.15, 0.55, 0.1071], ["Si", 0.101, 0.2019, 0.0735], ["Si", 0.2032, 0.899, 0.0689], ["Si", 0.3003, 0.6043, 0.0699], ["Si", 0.3987, 0.2962, 0.0732], ["Si", 0.4993, 0.9945, 0.0694], ["Si", 0.6035, 0.6992, 0.0699], ["Si", 0.7011, 0.3981, 0.0734], ["Si", 0.7983, 0.0993, 0.0723], ["Si", 0.8964, 0.8006, 0.0697], ["Si", 0.9985, 0.5042, 0.0715], ["C", 0.1512, 0.0575, 0.0375], ["C", 0.4437, 0.1477, 0.035], ["C", 0.3511, 0.4449, 0.0393], ["C", 0.6522, 0.5414, 0.0375], ["C", 0.5575, 0.8463, 0.0304], ["C", 0.8452, 0.9546, 0.035], ["C", 0.7493, 0.2501, 0.0383], ["C", 0.0508, 0.3511, 0.0386], ["C", 0.9441, 0.6501, 0.0325], ["C", 0.2531, 0.7526, 0.0279], ["Si", 0.9987, 0.0111, 0.0044], ["Si", 0.2875, 0.1148, 0.9996], ["Si", 0.2009, 0.4043, 0.0063], ["Si", 0.5027, 0.4832, 0.0047], ["Si", 0.4272, 0.7704, 0.9901], ["Si", 0.6994, 0.9301, 0.9941], ["Si", 0.5967, 0.2081, 0.0039], ["Si", 0.9033, 0.2921, 0.0049], ["Si", 0.7999, 0.5681, 0.9991], ["Si", 0.0825, 0.7144, 0.9932], ["Ta", 0.681, 0.0157, 0.776], ["O", 0.3506, 0.4494, 0.4516], ["O", 0.1163, 0.3042, 0.591], ["O", 0.4601, 0.1529, 0.4522], ["O", 0.8962, 0.4381, 0.6206], ["O", 0.2483, 0.5695, 0.5595], ["O", 0.5412, 0.175, 0.6161], ["O", 0.2374, 0.0557, 0.768], ["O", 0.0136, 0.6796, 0.9425], ["O", 0.7204, 0.6297, 0.9577], ["Ta", 0.6566, 0.7406, 0.9109], ["O", 0.7754, 0.2227, 0.6467], ["Ta", 0.8054, 0.5424, 0.8482], ["O", 0.7559, 0.2442, 0.4531], ["O", 0.6536, 0.5339, 0.883], ["O", 0.4278, 0.441, 0.6327], ["O", 0.2336, 0.0613, 0.6743], ["O", 0.4819, 0.825, 0.942], ["O", 0.7869, 0.0908, 0.8195], ["Ta", 0.652, 0.0851, 0.6634], ["O", 0.27, 0.7829, 0.7836], ["O", 0.9615, 0.0469, 0.4797], ["O", 0.8633, 0.4263, 0.9759], ["O", 0.0277, 0.2686, 0.681], ["O", 0.4466, 0.6073, 0.9754], ["Ta", 0.4671, 0.1362, 0.5637], ["Ta", 0.3613, 0.7575, 0.8406], ["O", 0.386, 0.1815, 0.88], ["Ta", 0.8158, 0.0365, 0.5203], ["O", 0.0015, 0.5626, 0.8629], ["Ta", 0.9379, 0.2442, 0.6088], ["O", 0.2403, 0.3093, 0.7257], ["O", 0.3746, 0.2979, 0.5537], ["O", 0.7484, 0.9089, 0.4764], ["O", 0.3547, 0.9882, 0.5843], ["O", 0.6805, 0.6197, 0.6956], ["O", 0.8976, 0.7018, 0.5975], ["O", 0.1744, 0.2104, 0.8366], ["O", 0.4168, 0.2854, 0.7912], ["Ta", 0.9663, 0.1793, 0.8325], ["O", 0.3857, 0.5687, 0.8134], ["O", 0.7237, 0.8397, 0.7559], ["Ta", 0.8233, 0.6755, 0.7399], ["O", 0.9844, 0.73, 0.7682], ["Ta", 0.9456, 0.8741, 0.6253], ["O", 0.6422, 0.078, 0.9753], ["O", 0.4847, 0.9791, 0.6701], ["O", 0.2423, 0.2686, 0.9761], ["O", 0.1756, 0.5345, 0.7503], ["O", 0.2401, 0.7476, 0.4517], ["O", 0.1882, 0.0571, 0.4527], ["O", 0.6184, 0.0855, 0.5304], ["O", 0.2649, 0.681, 0.8882], ["O", 0.3888, 0.7365, 0.6554], ["O", 0.0064, 0.2103, 0.771], ["O", 0.4582, 0.5113, 0.7208], ["O", 0.8982, 0.76, 0.6778], ["O", 0.5409, 0.7828, 0.8562], ["O", 0.6409, 0.6003, 0.6172], ["O", 0.9541, 0.1543, 0.9784], ["O", 0.9449, 0.6495, 0.4519], ["O", 0.2749, 0.0467, 0.9507], ["Ta", 0.0989, 0.4455, 0.6997], ["O", 0.8718, 0.3457, 0.844], ["O", 0.7603, 0.5668, 0.7875], ["O", 0.7505, 0.8744, 0.9459], ["O", 0.3011, 0.9434, 0.8482], ["Ta", 0.348, 0.1234, 0.8213], ["O", 0.1768, 0.5091, 0.6501], ["O", 0.0212, 0.9706, 0.822], ["Ta", 0.1219, 0.1422, 0.7212], ["O", 0.9178, 0.5231, 0.705], ["O", 0.0539, 0.3503, 0.4518], ["Ta", 0.268, 0.4282, 0.5928], ["Ta", 0.3493, 0.4524, 0.7664], ["O", 0.647, 0.5487, 0.452], ["O", 0.6803, 0.1216, 0.7256], ["O", 0.0272, 0.1365, 0.8934], ["Ta", 0.2092, 0.1896, 0.9083], ["O", 0.0529, 0.8786, 0.9793], ["O", 0.1378, 0.8385, 0.6316], ["O", 0.754, 0.9435, 0.6432], ["O", 0.5071, 0.0178, 0.7969], ["Ta", 0.3156, 0.9219, 0.6416], ["Ta", 0.1055, 0.8847, 0.7772], ["Ta", 0.8201, 0.5961, 0.6417], ["O", 0.9928, 0.0651, 0.6256], ["Ta", 0.1245, 0.5669, 0.9085], ["O", 0.5482, 0.3458, 0.977], ["Ta", 0.5031, 0.5876, 0.6627], ["O", 0.8018, 0.735, 0.868], ["O", 0.1809, 0.3805, 0.9052], ["O", 0.029, 0.9669, 0.7253], ["O", 0.8807, 0.9262, 0.563], ["O", 0.5171, 0.8409, 0.4528], ["O", 0.1665, 0.5349, 0.9752], ["O", 0.8628, 0.2042, 0.5539]]}, "definitions": "The barrier for holes is the channel's valence edge less the insulator's, and that for electrons is the insulator's conduction edge less the channel's. By our own rule, the glass's valence edge passes over one filled level for every 20 anions, which in oxides usually puts it 0.2 to 0.7 eV under the highest, and with nitrogen can put it further. Its conduction edge passes over up to as many empty levels that are spread over fewer than ten atoms.", "run_times": ["r²SCAN and HSE06 on the channel's crystal in our DFT code (8 atoms): 9 s on 16 vCPUs (AMD EPYC).", "melt, quench and vibrations of the glass with PET-MAD, 6 runs (98 atoms): 900 to 1,981 s each on 4 vCPUs (AMD EPYC, Intel Xeon).", "r²SCAN relaxation of the glass in our DFT code, 6 runs (98 atoms): 135 to 507 s each on 16 vCPUs (AMD EPYC, Intel Xeon).", "levels of the glass in our DFT code, once with HSE06 and twice with dielectric-dependent PBE0, 6 runs (98 atoms): 205 to 414 s each on 16 vCPUs (AMD EPYC).", "melt and quench of the insulator on the channel with PET-MAD, 10 runs (227 atoms): 835 to 3,066 s each on 16 vCPUs (AMD EPYC, Intel Xeon).", "r²SCAN relaxation of the stack in our DFT code, 10 runs (227 atoms): 102 to 287 s each on 16 vCPUs (Intel Xeon)."]}